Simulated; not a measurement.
{"formula": "Zn2InTaN4", "space_group": "Pmn2_1", "property": "orbital make-up of the electronic states", "method": {"name": "r²SCAN, with Löwdin's projections of the states", "program": "our DFT code", "known_error": "In our tests on 61 crystals, our DFT code and VASP agreed within 0.05 eV on a centre and 1 point on a share nine times in ten, but another choice of orbitals often changes a share by 10 to 60% of itself, and typically moves a centre by 0.1 eV, or by 0.3 for an early metal's d and 0.7 for a metal's p."}, "notes": ["Our DFT code projects the states on free atoms' orbitals, made orthogonal by Löwdin's method, and our own script averages over energy, so counts and shares are approximate.", "A shell's centre is the mean energy of the middle 80% of its filled states, over all its element's atoms, and its marks are the means around their 10% and 90% points. Its count includes its share of the bonds, so a formally empty shell has one too.", "What a shell has below the lowest energy that is counted, as in the 2s bands of N, O and F, is left out, so its count can be short.", "In our tests against measurement (in arXiv:1505.05245 and arXiv:2007.11150), r²SCAN put the d states of Zn and Cd 1.6 to 3.2 eV too high.", "Energies are from the valence-band top, and states are counted down to −12 eV, or −17 for Zn 3d and In 5s. A shell may have gaps between its marks, so its centre is a mean and needn't be a level. Weight in a distant band can pull a mark far out, and the centre too.", "The shares of the highest filled and the lowest empty state are means over any states that are degenerate with them. Those within 0.3 eV can differ, since a flatter band nearby can outweigh that state.", "These states are calculated without spin–orbit coupling, which would split In 5p and Ta 5d.", "The remaining notes are on the crystal's structure and ground state.", "The gap in r²SCAN is typically 20 to 30% too narrow, by our tests."], "caution": "Some of these results are doubtful; see the notes after them.", "values": {"filled_shells": {"Zn 3d": {"electrons_per_atom": 10.0, "centre_eV": -5.2, "lower_mark_eV": -5.7, "upper_mark_eV": -3.3}, "In 5s": {"electrons_per_atom": 0.8, "centre_eV": -6.72, "lower_mark_eV": -14.3, "upper_mark_eV": -2.7}, "In 5p": {"electrons_per_atom": 1.0, "centre_eV": -3.27, "lower_mark_eV": -5.5, "upper_mark_eV": -1.1}, "Ta 5d": {"electrons_per_atom": 2.8, "centre_eV": -3.09, "lower_mark_eV": -5.5, "upper_mark_eV": -1.1}, "N 2p": {"electrons_per_atom": 4.4, "centre_eV": -2.43, "lower_mark_eV": -5.4, "upper_mark_eV": -0.5}}, "shares_within_0.3_eV_of_the_valence_band_top_percent": {"N 2p": 83, "Zn 3d": 10, "Ta 5d": 2, "In 5p": 1, "the rest": 5}, "shares_within_0.3_eV_of_the_conduction_band_bottom_percent": {"In 5s": 17, "N 2p": 10, "Ta 5d": 3, "In 5p": 2, "the rest": 68}, "shares_of_the_highest_filled_state_percent": {"N 2p": 85, "Zn 3d": 10, "Ta 5d": 1, "the rest": 4}, "shares_of_the_lowest_empty_state_percent": {"In 5s": 16, "N 2p": 10, "the rest": 74}}, "structure": {"cell": {"a": 6.777, "b": 5.769, "c": 5.419}, "sites": [["Zn", "4b", 0.249, 0.1678, 0], ["In", "2a", 0, 0.3282, 0.4992], ["Ta", "2a", 0, 0.6768, 0.0015], ["N", "2a", 0, 0.3522, 0.8986], ["N", "2a", 0, 0.6815, 0.3596], ["N", "4b", 0.2342, 0.8355, 0.8777]], "relaxed_in": "r²SCAN", "starting_structure": "a calculated one from the Alexandria database"}, "ground_state": {"method": "r²SCAN", "program": "our DFT code", "energy_above_hull_meV_per_atom": 0, "magnetic_order": "none"}, "notes_on_the_results": {"notes": ["The rest of the states lies in shells that aren't named, such as most elements' outer s, or in no orbital, as between the atoms. At the conduction-band bottom it is so large that the named shells are a poor description. Most metals' empty p shells aren't projected on, so their neighbours' counts and shares take in part of that weight."]}, "run_times": {"this_property": ["Our DFT code, r²SCAN single point with density of states (16 atoms, 100 k-points, 800-point k-mesh for the density of states): 37 s on 16 vCPUs (AMD EPYC)."]}}